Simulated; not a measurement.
{"formula": "CsFeI3", "space_group": "C2/c", "property": "orbital make-up of the electronic states", "method": {"name": "r²SCAN+U+rVV10 (U = 2.5 eV on Fe), with Löwdin's projections of the states", "program": "our DFT code", "known_error": "In our tests on eleven compounds of Cr to Ni, VASP's U, which acts on other orbitals than our DFT code's, gave the d states 1 to 9 points more of the valence edge, in one made the lowest empty state another band's, and moved the d states' centre up by up to 0.4 eV and the anion's p down by up to 0.6 in the five where those were compared, while another choice of orbitals often changes a share by 10 to 60% of itself."}, "notes": ["Our DFT code projects the states on free atoms' orbitals, made orthogonal by Löwdin's method, and our own script averages over energy, so counts and shares are approximate.", "A shell's centre is the mean energy of the middle 80% of its filled states, over all its element's atoms, and its marks are the means around their 10% and 90% points. Its count includes its share of the bonds, so a formally empty shell has one too.", "Energies are from the valence-band top, and states are counted down to −12 eV, or −17 for Cs 5p and I 5p. A shell may have gaps between its marks, so its centre is a mean and needn't be a level. Weight in a distant band can pull a mark far out, and the centre too.", "The U lowers the filled states of the shell that it acts on and raises the empty ones, so these figures depend on its size.", "The shares of the highest filled and the lowest empty state are means over any states that are degenerate with them. Those within 0.3 eV can differ, since a flatter band nearby can outweigh that state.", "The rest of the states lies in shells that aren't named, such as most elements' outer s, or in no orbital, as between the atoms. Most metals' empty p shells aren't projected on, so their neighbours' counts and shares take in part of that weight.", "The empty d shell of Cs isn't projected on, so the other atoms' shares take in part of that weight.", "These states are calculated without spin–orbit coupling, which would split Cs 5p and I 5p.", "The remaining notes are on the crystal's structure and ground state.", "In our tests on five chlorides and bromides, the gap in r²SCAN with a U was up to 1.5 eV too narrow.", "With spin–orbit coupling a gap in r²SCAN+U+rVV10 is usually too narrow, so it needn't be nearer the real one than the gap without.", "r²SCAN+U+rVV10 can choose the wrong magnetic order, or give one to a crystal that really has none.", "With a U, an order of the d orbitals can distort a crystal far more than it really does."], "caution": "The crystal's structure or ground state is in some doubt; see the notes after the results.", "structure": {"cell": {"a": 8.067, "b": 14.073, "c": 6.804, "beta": 90.55}, "sites": [["Cs", "4e", 0, 0.3313, 0.25], ["Fe", "4a", 0, 0, 0], ["I", "4e", 0, 0.8356, 0.25], ["I", "8f", 0.246, 0.0809, 0.2618]], "relaxed_in": "r²SCAN+U+rVV10 (U = 2.5 eV on Fe)", "starting_structure": "a calculated one from the Materials Cloud three-dimensional crystals database, as copied in the data set Massive Atomic Diversity"}, "values": {"filled_shells": {"Cs 5p": {"electrons_per_atom": 6.0, "centre_eV": -7.61, "lower_mark_eV": -7.7, "upper_mark_eV": -7.6}, "Fe 3d": {"electrons_per_atom": 6.3, "centre_eV": -3.91, "lower_mark_eV": -5.1, "upper_mark_eV": -0.7}, "I 5p": {"electrons_per_atom": 5.6, "centre_eV": -1.53, "lower_mark_eV": -3.3, "upper_mark_eV": -0.3}}, "shares_within_0.3_eV_of_the_valence_band_top_percent": {"I 5p": 89, "Fe 3d": 10, "the rest": 1}, "shares_within_0.3_eV_of_the_conduction_band_bottom_percent": {"Fe 3d": 81, "I 5p": 15, "the rest": 5}, "shares_of_the_highest_filled_state_percent": {"I 5p": 100}, "shares_of_the_lowest_empty_state_percent": {"Fe 3d": 83, "I 5p": 11, "the rest": 5}}, "ground_state": {"method": "r²SCAN+U+rVV10", "program": "our DFT code", "energy_above_hull_meV_per_atom": 0, "magnetic_order": "antiferromagnetic"}, "notes_on_the_results": {"notes": ["The highest energy at which Cs 5p holds most of the states is −7.52 eV, and the next band begins 2.35 eV above that.", "The remaining notes are on the crystal's structure and ground state.", "The crystal's relaxation began in space group P6_3/mmc with 10 atoms in the primitive cell, and didn't keep that symmetry.", "The electrons with a U may settle in several states, and this is the lowest that a search found in this cell.", "The ground state's band edges weren't searched for again with spin–orbit coupling, so its gap with that may be too wide."]}, "run_times": {"this_property": ["Our DFT code, r²SCAN+U+rVV10 single point with density of states (20 atoms, 36 k-points, 224-point k-mesh for the density of states, spin-polarised): 6.8 min on 16 vCPUs (AMD EPYC)."]}}